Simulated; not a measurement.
{"formula": "GaBF4", "space_group": "Pnma", "property": "band gap", "method": {"name": "HSE06, without phonons or spin–orbit coupling, but for the values that name the coupling", "program": "dft"}, "notes": ["Coordinates of k are in the reciprocal axes of the conventional cell."], "values": {"band_gap_eV": 6.14, "gap_type": "direct", "valence_top_at": "zone-boundary point k = (0, 0.5, 0.5)", "conduction_bottom_at": "zone-boundary point k = (0, 0.5, 0.5)", "least_direct_gap_eV": 6.14, "band_gap_with_spin_orbit_eV": 6.13}, "structure": {"cell": {"a": 8.698, "b": 5.434, "c": 7.098}, "sites": [["Ga", "4c", 0.1929, 0.25, 0.1842], ["B", "4c", 0.076, 0.25, 0.6778], ["F", "4c", 0.1923, 0.25, 0.5396], ["F", "4c", 0.4312, 0.25, 0.9039], ["F", "8d", 0.0943, 0.0388, 0.791]], "relaxed_in": "r²SCAN", "starting_structure": "a calculated one from the Alexandria database"}, "ground_state": {"method": "r²SCAN", "program": "dft", "energy_above_hull_meV_per_atom": 11, "band_gap_eV": 5.36, "magnetic_order": "none"}, "notes_on_the_results": {"notes": ["The valence bands are as high at a point near k = (0, 0.4, 0), to within 0.01 eV.", "The gap with spin–orbit coupling is HSE06's, less the 0.01 eV that the coupling takes from the gap in r²SCAN on this structure."], "on_the_method": {"known_error": "In our tests on 19 halides to which it gave over 6 eV, HSE06 was 2 eV narrower than the measured gap on average."}}, "run_times": {"this_property": ["HSE06 single point with band energies (24 atoms, 24 k-points, bands at 7 k-points): 39 s on 16 vCPUs (AMD EPYC).", "r²SCAN+SOC single point with band energies (24 atoms, 36 k-points, with a search for the band edges over many further k-points): 16 s on 16 vCPUs (AMD EPYC).", "Together these used 15 vCPU-minutes.", "Of these, the runs added for a study of the band edges with spin–orbit coupling (methods run: r²SCAN+SOC) used 4.3 vCPU-minutes.", "A calculation may also rest on runs that weren't added for it."]}}